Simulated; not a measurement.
{"formula": "Sr2CaPt7Al2", "space_group": "R-3m", "property": "electric field gradients and quadrupole couplings", "method": {"name": "r²SCAN", "program": "dft", "known_error": "These runs use's own PAW data, which differ from the ground state's."}, "notes": ["The gradients are for atoms at rest. Vzz is the tensor's principal value of largest size. A coupling is the size of eQVzz/h, for the isotope's tabulated quadrupole moment Q (Stone, IAEA, INDC(NDS)-0833, 2021). A site's number counts its element's sites in the structure's order.", "Spin–orbit coupling is left out, which can move the gradients at and beside Pt. In our tests it moved some heavy elements' by next to nothing, and Bi's in Bi₂Se₃ by over half."], "caution": "Some of these results are doubtful; see the notes after them.", "values": {"sites": {"Sr": {"Vzz_1e21_V_per_m2": 0.12, "asymmetry": 0.0, "isotope": "87Sr", "quadrupole_coupling_size_MHz": 0.874, "highest_NQR_line_MHz": 0.146}, "Ca": {"Vzz_1e21_V_per_m2": 1.91, "asymmetry": 0.0, "isotope": "43Ca", "quadrupole_coupling_size_MHz": 1.88, "highest_NQR_line_MHz": 0.404}, "Pt1": {"Vzz_1e21_V_per_m2": -21.5, "asymmetry": 0.0, "Vzz_axis": "along c"}, "Pt2": {"Vzz_1e21_V_per_m2": -26.4, "asymmetry": 0.47, "Vzz_axis": "at 40° to its shortest bond (to Al)"}, "Al": {"Vzz_1e21_V_per_m2": -3.13, "asymmetry": 0.0, "isotope": "27Al", "quadrupole_coupling_size_MHz": 11.1, "highest_NQR_line_MHz": 3.33}}}, "structure": {"cell": {"a": 5.592, "c": 25.15}, "sites": [["Sr", "6c", 0, 0, 0.1401], ["Ca", "3a", 0, 0, 0], ["Pt", "3b", 0, 0, 0.5], ["Pt", "18h", 0.1659, 0.8341, 0.4089], ["Al", "6c", 0, 0, 0.3329]], "relaxed_in": "r²SCAN", "starting_structure": "a guess, made by putting other elements into another crystal's structure, and relaxing or resizing it with learned potentials"}, "ground_state": {"method": "r²SCAN", "program": "dft", "energy_above_hull_meV_per_atom": 8, "magnetic_order": "none"}, "notes_on_the_results": {"notes": ["By Löwdin's projections in the DFT code, Pt1's d orbitals hold 9.08 electrons, and dxy + dx²−y² − (dxz + dyz)/2 − dz² is +0.15, with z along the axis of Vzz; Pt2's d orbitals hold 9.06 electrons, and dxy + dx²−y² − (dxz + dyz)/2 − dz² is +0.12, with z along the axis of Vzz. These counts move charge from anions to cations, so they compare only between sites with like neighbours, and to about 0.03 electron. A positive imbalance makes Vzz more positive, but uneven p orbitals, which aren't counted, often outweigh it.", "The gradient at Pt1 and Pt2 is what is left of large parts that cancel.", "At Sr, Ca and Al, a coarser mesh of k-points may change the gradient by up to a quarter, or by 0.04 × 10²¹ V/m² where it is small.", "We haven't compared a gradient at Pt1 and Pt2 with measurement, so the known error doesn't cover it."]}, "run_times": {"this_property": ["r²SCAN single point with electric field gradients (12 atoms, 864 k-points): 82 s on 4 vCPUs (Intel Xeon).", "r²SCAN single point with electric field gradients on a coarser k-mesh as a check (12 atoms, 392 k-points): 44 s on 4 vCPUs (Intel Xeon).", "r²SCAN single point (12 atoms, 392 k-points): 30 s on 4 vCPUs (AMD EPYC).", "Together these used 10 vCPU-minutes."]}}